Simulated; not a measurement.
{"formula": "La6Co2Sb", "space_group": "Immm", "property": "magnetic ground state among collinear orders", "method": {"name": "r²SCAN", "program": "dft", "known_error": "On metals of V to Ni other than oxides and halides in our tests, it told rightly whether a magnet has a net moment or is an antiferromagnet in 82 of 96, made strong magnets' net moments 14% too large on average, and gave moments to 13 of 22 that have no magnetic order. Its competing phases and elements may have used any of our builds. Put on one zero, their energies agreed within 0.13 meV per atom in nine of ten, but about one magnetic run in fifty ended in another state."}, "notes": ["The values leave out spin–orbit coupling.", "r²SCAN puts the magnetic metals Cr, Fe and Co too low in energy beside many of their compounds, so one that has been made can seem unstable, most of all where that element is among its competing phases."], "caution": "Some of these results are doubtful; see the notes after them.", "structure": {"cell": {"a": 9.336, "b": 10.431, "c": 10.923}, "sites": [["La", "8l", 0, 0.2005, 0.277], ["La", "8m", 0.3053, 0, 0.3262], ["La", "8n", 0.1927, 0.1734, 0], ["Co", "4g", 0, 0.3646, 0], ["Co", "4i", 0, 0, 0.1404], ["Sb", "2b", 0, 0.5, 0.5], ["Sb", "2c", 0.5, 0.5, 0]], "relaxed_in": "r²SCAN", "starting_structure": "a calculated one from the Alexandria database"}, "values": {"magnetic_order": "none", "kind_of_order_is_decided_in_this_method": false, "net_moment_μB_per_formula_unit": 0.0}, "ground_state": {"method": "r²SCAN", "program": "dft", "energy_above_hull_meV_per_atom": 127}, "notes_on_the_results": {"notes": ["A second start reached a lower form with another magnetic state, so the kind of order isn't decided.", "Started from a learned potential's guess instead, DFT relaxes the crystal into another form, with space group Immm and 29.80 Å³ per atom, which is 5 meV per atom lower, and which the energy above the hull doesn't count. That form is antiferromagnetic, with moments of up to 1.06 μB within atomic spheres.", "No lower state came from starting with parallel or opposed spins."]}}